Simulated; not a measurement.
{"formula": "SnTaTe2", "space_group": "P6_3/mmc", "property": "band gap", "method": {"name": "HSE06, without phonons or spin–orbit coupling, but for the values that name the coupling", "program": "dft", "known_error": "In our tests HSE06 closed several narrow gaps, of up to 0.3 eV, and an optical one of 0.75 eV. A zero can also be false where the real crystal has a lower symmetry."}, "notes": ["The calculation keeps the crystal's symmetry, so it could miss a gap that needs orbitals or charges to order, or atoms to pair."], "values": {"band_gap_eV": 0.0, "band_gap_with_spin_orbit_eV": 0.0}, "structure": {"cell": {"a": 3.612, "c": 19.801}, "sites": [["Sn", "2a", 0, 0, 0], ["Ta", "2c", "1/3", "2/3", 0.25], ["Te", "4e", 0, 0, 0.1582]], "relaxed_in": "r²SCAN+rVV10", "starting_structure": "a guess, made by putting other elements into another crystal's structure, and relaxing or resizing it with learned potentials"}, "ground_state": {"method": "r²SCAN+rVV10", "program": "dft", "energy_above_hull_meV_per_atom": 110, "band_gap_eV": 0.0, "band_gap_with_spin_orbit_eV": 0.0, "magnetic_order": "none"}, "notes_on_the_results": {"notes": ["When HSE06 is made self-consistent with spin–orbit coupling, there is still no gap."]}, "run_times": {"this_property": ["HSE06 single point with band energies (8 atoms, 128 k-points, bands at 6 k-points): 48 s on 16 vCPUs (Intel Xeon).", "HSE06 single point (8 atoms, 128 k-points): 53 s on 16 vCPUs (Intel Xeon).", "r²SCAN+SOC single point with band energies (8 atoms, 162 k-points, with a search for the band edges over many further k-points): 11 s on 16 vCPUs (Intel Xeon).", "HSE06+SOC single point with band energies (8 atoms, 128 k-points, bands at 1 k-point): 5.2 min on 32 vCPUs (Intel Xeon).", "r²SCAN single point, 2 runs (8 atoms): 9 s (98 k-points) and 23 s (588 k-points) on 4 vCPUs (Intel Xeon).", "r²SCAN single point with band energies (8 atoms, 242 k-points, bands at 111 k-points): 9 s on 16 vCPUs (Intel Xeon).", "Together these used 3.4 vCPU-hours."]}}